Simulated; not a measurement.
{"material": "amorphous SiO₂/largely crystalline HfO₂ with an oxide layer of Bi, at 3.6×10¹⁴ cations/cm²", "family": "thinner and thicker dipole layers between amorphous silica and largely crystalline hafnia", "design": {"dopant": "Bi", "codopant": null, "share": 50, "cations": 4}, "added_cations_1e14_per_cm2": {"Bi": 3.63}, "method": "Learned potentials made this structure. NEP89 quenched the two films, and PET-MAD relaxed them, and then, with every mass set to 25 u, melted the middle of the stack at 5000 K, held it at 3200 K for 4.5 ps, cooled it to 1400 K in 9 ps and then to 100 K, and relaxed it. r²SCAN at 500 eV (PAW, Γ point, dipole correction) then relaxed it for up to 12 steps, towards 0.12 eV/Å. Atoms tagged 0 stayed where the potentials put them, and those tagged 2 moved as one body. The undoped stacks' and crystalline oxides' values were calculated beforehand in the DFT code, with the same PAW files. A threshold shift is the vacuum step of a blank, which is the same stack with a layer of HfO₂, less this stack's. The blank's layer has as many cations as this one. What HSE06 adds to the blank is taken from a blank with eight. No cell was tested for whether bonds still join the silica to the hafnia.", "check_against_measurements": "At this dose the method failed its check. With La, Al and Y, mean shifts from the blank were 0.165 V off, where predicting no shift gives 0.166, though the three came out in the measured order. From the stack with no layer, which wasn't the check's zero, they were 0.05 V off. The measured values were interpolated or scaled from other doses, and the other elements and quantities are unchecked at this one. No measured shift was compared for Bi.", "limits": "There is no silicon channel, gate metal or fixed charge, and the layer was put at the interface by hand. The potentials have no explicit long-range electrostatics. PET-MAD's energies favour large dipoles more than r²SCAN's do, so it probably exaggerates differences between layers. The slab's free faces can set its gap. The melt's height is fixed by an assumed volume for each oxide, which the added thickness mostly repeats.", "note": "This is one small glass. Its step scatters from glass to glass by 0.6 to 1.2 V, depending on the layer, so only the mean of many is a prediction. A state's shares are as the DFT code divides it among the atoms, and another division would give other shares.", "zero_of_the_shifts": "The blank only adds HfO₂ to HfO₂, which should shift nothing, yet its vacuum step lies 0.21 ± 0.05 V from that of the stack with no layer, for an unknown cause. So the zero of these shifts is unsure by about that much, and those from the blank were mostly more negative than the measured ones.", "threshold_shift_of_all_cells_V": {"mean": -0.483, "standard_error": 0.069, "cells": 128, "mean_from_the_stack_with_no_layer": -0.269}, "r2SCAN": {"vacuum_step_hafnia_less_silica_eV": -1.778, "slab_gap_eV": 3.771, "highest_filled_state_shares": {"Si": 0.03, "O": 0.76, "Hf": 0.02, "Bi": 0.19}, "lowest_empty_state_shares": {"Si": 0.01, "O": 0.41, "Hf": 0.07, "Bi": 0.51}, "threshold_shift_V": -0.161, "largest_force_left_eV_per_angstrom": 0.1, "dopants": {"Bi": {"effective_coordination_number": 3.66, "oxygen_bond_angstrom": 2.221, "share_of_its_oxygens_on_Si": 0.6, "share_of_its_oxygens_on_Hf": 0.6}}, "Si_O_Si_bridges": 40, "oxygens_on_one_Si": 16, "O_O_bonds": 0}, "structure_from_the_learned_potentials": {"cell_angstrom": [10.5, 10.5, 28.0], "elements": "Si O O Si O O O O O O O O O O Si O O O O Si O Si O Si O O O Si O O Si O Si Si O O O O O Si O O Si Si Si Si Si O O O O O O Si Si O O O Si Si Si Si O O O O O O Si Si O O O O O Hf O O Hf Hf O O O Hf Hf O Hf O Hf O O Hf O O O O O O O O O O Hf Hf O Hf O Hf Hf Hf O O Hf O O O O O O O O Hf O O O O O O Hf O O Hf O Hf Hf O Hf O Hf Hf Hf O O O O O O O O O Bi Bi Bi Bi", "tags": "0110000011001011011111110101001001100110111010111110011011000011000001101222211212122212221112222212212111211111211122111211212112221111222121221111111111", "positions_angstrom": [[5.218, 5.362, 8.045], [1.164, 6.628, 12.167], [8.369, 3.738, 9.756], [4.324, 3.213, 6.156], [1.137, 1.319, 5.972], [6.629, 0.207, 6.174], [0.399, 10.289, 8.126], [4.559, 6.758, 7.486], [3.074, 3.848, 9.862], [2.626, 2.192, 12.348], [2.836, 3.386, 5.514], [2.194, 7.564, 6.702], [0.982, 8.219, 9.92], [7.838, 1.337, 8.292], [1.627, 3.44, 9.334], [0.556, 4.662, 9.536], [4.456, 1.588, 6.285], [9.296, 9.445, 10.001], [5.316, 8.176, 12.943], [8.395, 1.604, 15.659], [5.195, 5.343, 9.676], [4.163, 10.057, 9.464], [3.067, 0.563, 10.158], [10.2, 6.119, 15.179], [0.028, 6.51, 5.554], [2.86, 8.496, 11.834], [10.154, 7.907, 7.707], [1.907, 7.461, 11.004], [5.563, 3.87, 5.28], [4.366, 4.037, 7.579], [3.704, 3.299, 12.967], [4.326, 9.26, 6.334], [7.028, 4.199, 5.982], [9.657, 4.225, 8.832], [9.134, 9.597, 12.578], [3.38, 8.829, 8.698], [7.637, 2.713, 6.19], [3.933, 10.417, 13.14], [0.878, 7.152, 15.654], [1.472, 2.885, 6.251], [2.947, 6.46, 10.242], [9.667, 5.251, 16.471], [5.508, 7.713, 14.494], [0.607, 7.782, 6.384], [3.795, 5.127, 10.497], [0.201, 0.11, 6.505], [9.665, 10.396, 11.301], [5.011, 9.537, 10.751], [3.162, 3.855, 14.421], [8.385, 0.857, 17.116], [0.778, 0.225, 11.653], [1.792, 2.91, 7.842], [9.182, 0.542, 6.193], [4.284, 9.175, 12.176], [8.71, 2.119, 9.395], [9.522, 5.233, 7.603], [8.958, 1.302, 10.776], [1.101, 2.265, 10.28], [10.381, 8.952, 8.939], [7.81, 1.194, 6.69], [5.103, 0.162, 6.726], [3.623, 8.076, 7.273], [9.898, 2.652, 8.375], [9.838, 2.352, 15.51], [5.194, 0.178, 8.334], [0.514, 9.245, 5.67], [6.644, 5.122, 7.277], [0.252, 3.848, 5.778], [9.777, 5.136, 6.016], [1.97, 1.251, 11.151], [3.812, 4.728, 12.094], [8.309, 4.967, 5.294], [0.261, 2.024, 18.632], [5.395, 8.59, 20.895], [5.396, 5.871, 20.711], [1.898, 7.125, 22.292], [1.898, 5.872, 20.711], [4.027, 1.587, 15.483], [8.916, 5.559, 18.477], [5.393, 1.87, 22.284], [7.068, 9.802, 19.051], [3.643, 0.577, 22.649], [3.639, 10.021, 19.019], [7.144, 9.708, 21.181], [0.146, 4.463, 21.198], [1.892, 3.345, 20.902], [3.828, 8.834, 17.181], [7.142, 3.017, 22.718], [8.892, 1.87, 22.287], [8.895, 3.348, 20.906], [8.165, 0.398, 14.629], [3.551, 3.245, 16.512], [6.758, 2.142, 18.988], [7.144, 8.272, 22.715], [1.888, 0.622, 20.697], [8.899, 5.876, 20.717], [8.892, 0.623, 20.698], [1.897, 8.592, 20.894], [10.413, 7.032, 18.396], [0.143, 3.017, 22.72], [5.393, 0.619, 20.697], [7.12, 4.825, 19.202], [3.645, 4.46, 21.191], [1.904, 0.826, 18.495], [0.235, 4.62, 19.066], [5.485, 5.723, 18.541], [3.647, 8.274, 22.713], [1.787, 5.89, 18.588], [8.904, 9.031, 14.49], [0.197, 3.393, 17.037], [8.948, 8.71, 16.728], [3.64, 5.035, 19.057], [5.396, 7.124, 22.293], [7.096, 2.584, 15.418], [3.766, 2.05, 18.234], [2.163, 10.05, 16.769], [7.142, 0.575, 22.654], [3.648, 5.828, 22.666], [5.507, 10.101, 16.995], [6.807, 8.488, 15.163], [5.231, 7.646, 18.039], [3.646, 9.708, 21.177], [8.805, 3.512, 17.891], [2.362, 7.636, 17.842], [7.146, 5.829, 22.671], [5.223, 4.503, 16.859], [8.896, 8.595, 20.903], [0.486, 9.848, 18.855], [8.648, 1.717, 18.836], [5.396, 3.344, 20.899], [0.153, 5.829, 22.674], [1.892, 1.87, 22.285], [5.18, 2.686, 13.037], [5.389, 0.824, 18.637], [7.059, 8.682, 17.348], [0.177, 9.691, 15.213], [0.147, 9.71, 21.179], [0.14, 0.575, 22.654], [8.898, 7.127, 22.299], [0.433, 8.622, 17.188], [7.145, 4.462, 21.196], [9.016, 6.933, 14.463], [3.643, 3.018, 22.715], [0.15, 8.273, 22.713], [0.52, 5.015, 14.311], [4.172, 8.163, 15.33], [7.376, 6.569, 17.459], [5.648, 6.109, 14.523], [1.967, 4.565, 17.015], [1.74, 2.05, 16.598], [5.586, 0.98, 14.203], [2.27, 6.094, 13.923], [7.008, 4.878, 15.585], [1.73, 0.666, 14.886]]}, "structure_after_r2SCAN": {"cell_angstrom": [10.5, 10.5, 28.0], "elements": "Si O O Si O O O O O O O O O O Si O O O O Si O Si O Si O O O Si O O Si O Si Si O O O O O Si O O Si Si Si Si Si O O O O O O Si Si O O O Si Si Si Si O O O O O O Si Si O O O O O Hf O O Hf Hf O O O Hf Hf O Hf O Hf O O Hf O O O O O O O O O O Hf Hf O Hf O Hf Hf Hf O O Hf O O O O O O O O Hf O O O O O O Hf O O Hf O Hf Hf O Hf O Hf Hf Hf O O O O O O O O O Bi Bi Bi Bi", "tags": "0110000011001011011111110101001001100110111010111110011011000011000001101222211212122212221112222212212111211111211122111211212112221111222121221111111111", "positions_angstrom": [[5.218, 5.362, 8.045], [1.138, 6.61, 12.136], [8.358, 3.748, 9.751], [4.324, 3.213, 6.156], [1.137, 1.319, 5.972], [6.629, 0.207, 6.174], [0.399, 10.289, 8.126], [4.559, 6.758, 7.486], [3.071, 3.834, 9.847], [2.616, 2.168, 12.306], [2.836, 3.386, 5.514], [2.194, 7.564, 6.702], [0.961, 8.211, 9.912], [7.838, 1.337, 8.292], [1.614, 3.45, 9.324], [0.549, 4.674, 9.531], [4.456, 1.588, 6.285], [9.269, 9.456, 9.956], [5.286, 8.123, 12.833], [8.34, 1.558, 15.515], [5.196, 5.341, 9.673], [4.151, 10.068, 9.443], [3.039, 0.577, 10.1], [10.148, 6.076, 15.005], [0.028, 6.51, 5.554], [2.831, 8.47, 11.774], [10.154, 7.907, 7.707], [1.881, 7.428, 10.969], [5.563, 3.87, 5.28], [4.366, 4.037, 7.579], [3.702, 3.281, 12.89], [4.326, 9.26, 6.334], [7.028, 4.199, 5.982], [9.648, 4.233, 8.835], [9.12, 9.572, 12.498], [3.38, 8.829, 8.698], [7.637, 2.713, 6.19], [3.861, 10.352, 13.125], [0.813, 7.131, 15.476], [1.472, 2.885, 6.251], [2.913, 6.433, 10.193], [9.614, 5.24, 16.314], [5.482, 7.637, 14.368], [0.607, 7.782, 6.384], [3.786, 5.119, 10.466], [0.201, 0.11, 6.505], [9.647, 10.404, 11.249], [4.989, 9.57, 10.738], [3.156, 3.825, 14.338], [8.36, 0.828, 16.979], [0.762, 0.216, 11.601], [1.792, 2.91, 7.842], [9.182, 0.542, 6.193], [4.243, 9.146, 12.129], [8.696, 2.134, 9.386], [9.522, 5.233, 7.603], [8.942, 1.316, 10.766], [1.075, 2.284, 10.274], [10.381, 8.952, 8.939], [7.81, 1.194, 6.69], [5.103, 0.162, 6.726], [3.623, 8.076, 7.273], [9.894, 2.662, 8.374], [9.75, 2.349, 15.333], [5.194, 0.178, 8.334], [0.514, 9.245, 5.67], [6.644, 5.122, 7.277], [0.252, 3.848, 5.778], [9.777, 5.136, 6.016], [1.947, 1.248, 11.101], [3.804, 4.724, 12.056], [8.309, 4.967, 5.294], [0.226, 2.015, 18.437], [5.345, 8.578, 20.718], [5.346, 5.858, 20.534], [1.848, 7.113, 22.115], [1.847, 5.859, 20.534], [4.024, 1.559, 15.382], [8.868, 5.535, 18.305], [5.343, 1.858, 22.107], [7.007, 9.764, 18.886], [3.593, 0.564, 22.472], [3.6, 9.986, 18.852], [7.094, 9.695, 21.004], [0.095, 4.45, 21.021], [1.842, 3.333, 20.725], [3.786, 8.792, 17.039], [7.091, 3.005, 22.541], [8.842, 1.858, 22.109], [8.844, 3.336, 20.728], [8.09, 0.331, 14.514], [3.506, 3.22, 16.379], [6.714, 2.107, 18.821], [7.094, 8.259, 22.537], [1.838, 0.609, 20.52], [8.848, 5.864, 20.54], [8.841, 0.611, 20.52], [1.846, 8.58, 20.717], [10.372, 7.001, 18.23], [0.092, 3.004, 22.543], [5.343, 0.607, 20.519], [7.071, 4.796, 19.029], [3.594, 4.448, 21.014], [1.859, 0.813, 18.319], [0.185, 4.596, 18.892], [5.443, 5.686, 18.369], [3.596, 8.261, 22.536], [1.74, 5.854, 18.421], [8.869, 8.974, 14.378], [0.147, 3.38, 16.827], [8.901, 8.658, 16.59], [3.594, 4.993, 18.88], [5.345, 7.111, 22.116], [7.014, 2.512, 15.296], [3.701, 2.011, 18.097], [2.138, 10.019, 16.612], [7.091, 0.563, 22.476], [3.598, 5.816, 22.488], [5.462, 10.067, 16.816], [6.764, 8.426, 15.032], [5.185, 7.616, 17.904], [3.595, 9.696, 21.0], [8.756, 3.5, 17.715], [2.311, 7.596, 17.666], [7.096, 5.816, 22.494], [5.191, 4.458, 16.697], [8.846, 8.582, 20.726], [0.438, 9.834, 18.685], [8.614, 1.725, 18.678], [5.345, 3.332, 20.722], [0.103, 5.817, 22.497], [1.841, 1.858, 22.108], [5.173, 2.662, 12.923], [5.346, 0.794, 18.463], [7.005, 8.645, 17.191], [0.136, 9.673, 15.084], [0.096, 9.698, 21.002], [0.09, 0.563, 22.477], [8.848, 7.114, 22.122], [0.391, 8.594, 17.04], [7.094, 4.45, 21.019], [8.955, 6.875, 14.292], [3.592, 3.005, 22.537], [0.099, 8.26, 22.536], [0.494, 4.946, 14.202], [4.141, 8.06, 15.211], [7.314, 6.528, 17.289], [5.626, 6.036, 14.37], [1.921, 4.547, 16.843], [1.695, 2.027, 16.403], [5.57, 0.95, 14.095], [2.246, 6.059, 13.869], [6.978, 4.805, 15.418], [1.728, 0.608, 14.71]]}, "run_times": ["melt and quench of 2 cells with the learned potential PET-MAD, 64 runs (154 atoms): 1,754 to 5,091 s each on 4 vCPUs (AMD EPYC, Intel Xeon).", "r²SCAN relaxation, 128 runs (154 atoms): 95 to 1,143 s each on 16 vCPUs (AMD EPYC, Intel Xeon).", "HSE06 single point, 4 runs (154 atoms): 344 to 1,081 s each on 16 vCPUs (AMD EPYC, Intel Xeon)."]}